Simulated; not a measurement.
{"formula": "C20H15ClN2O", "space_group": "P-1", "property": "orbital make-up of the electronic states", "method": {"name": "r²SCAN+rVV10, with Löwdin's projections of the states", "program": "our DFT code", "known_error": "In our tests on 61 crystals, our DFT code and VASP agreed within 0.05 eV on a centre and 1 point on a share nine times in ten, but another choice of orbitals often changes a share by 10 to 60% of itself, and typically moves a centre by 0.1 eV, or by 0.3 for an early metal's d and 0.7 for a metal's p."}, "notes": ["Our DFT code projects the states on free atoms' orbitals, made orthogonal by Löwdin's method, and our own script averages over energy, so counts and shares are approximate.", "A shell's centre is the mean energy of the middle 80% of its filled states, over all its element's atoms, and its marks are the means around their 10% and 90% points. Its count includes its share of the bonds, so a formally empty shell has one too.", "Energies are from the valence-band top, and states are counted down to −12 eV. A shell may have gaps between its marks, so its centre is a mean and needn't be a level. Weight in a distant band can pull a mark far out, and the centre too.", "The shares of the highest filled and the lowest empty state are means over any states that are degenerate with them. Those within 0.3 eV can differ, since a flatter band nearby can outweigh that state.", "The rest of the states lies in shells that aren't named, such as most elements' outer s, or in no orbital, as between the atoms."], "caution": "Some of these results are doubtful; see the notes after them.", "values": {"filled_shells": {"C 2p": {"electrons_per_atom": 2.7, "centre_eV": -4.93, "lower_mark_eV": -9.6, "upper_mark_eV": -1.1}, "H 1s": {"electrons_per_atom": 0.7, "centre_eV": -5.93, "lower_mark_eV": -9.8, "upper_mark_eV": -3.2}, "O 2p": {"electrons_per_atom": 4.6, "centre_eV": -3.05, "lower_mark_eV": -6.4, "upper_mark_eV": -0.8}, "N 2p": {"electrons_per_atom": 3.5, "centre_eV": -6.12, "lower_mark_eV": -10.4, "upper_mark_eV": -1.0}, "Cl 3p": {"electrons_per_atom": 5.7, "centre_eV": -0.8, "lower_mark_eV": -1.4, "upper_mark_eV": -0.6}}, "shares_within_0.3_eV_of_the_valence_band_top_percent": {"C 2p": 75, "N 2p": 17, "Cl 3p": 5, "O 2p": 3, "the rest": 1}, "shares_within_0.3_eV_of_the_conduction_band_bottom_percent": {"C 2p": 83, "N 2p": 12, "O 2p": 2, "H 1s": 1, "the rest": 3}, "shares_of_the_highest_filled_state_percent": {"C 2p": 75, "N 2p": 16, "Cl 3p": 5, "O 2p": 3, "the rest": 1}, "shares_of_the_lowest_empty_state_percent": {"C 2p": 83, "N 2p": 11, "O 2p": 2, "H 1s": 1, "the rest": 3}}, "structure": {"cell": {"a": 8.826, "b": 8.867, "c": 10.777, "alpha": 77.82, "beta": 67.13, "gamma": 85.99}, "sites": [["C", "2i", 0.0071, 0.3546, 0.126], ["C", "2i", 0.0098, 0.7122, 0.4014], ["C", "2i", 0.0252, 0.4261, 0.7615], ["C", "2i", 0.0788, 0.4678, 0.1637], ["C", "2i", 0.1007, 0.8369, 0.5445], ["C", "2i", 0.105, 0.2435, 0.0551], ["C", "2i", 0.1195, 0.8254, 0.412], ["C", "2i", 0.199, 0.9377, 0.564], ["C", "2i", 0.1965, 0.4333, 0.7255], ["C", "2i", 0.2364, 0.9188, 0.2988], ["C", "2i", 0.2507, 0.4631, 0.1297], ["C", "2i", 0.261, 0.5514, 0.7636], ["C", "2i", 0.2711, 0.2437, 0.024], ["C", "2i", 0.3073, 0.3233, 0.6622], ["C", "2i", 0.3162, 0.0295, 0.4506], ["C", "2i", 0.3339, 0.0204, 0.3185], ["C", "2i", 0.3441, 0.3539, 0.0616], ["C", "2i", 0.4315, 0.5653, 0.7282], ["C", "2i", 0.4648, 0.5394, 0.3395], ["C", "2i", 0.4722, 0.3366, 0.6306], ["H", "2i", 0.0055, 0.7674, 0.6304], ["H", "2i", 0.047, 0.1581, 0.0285], ["H", "2i", 0.1486, 0.7387, 0.1903], ["H", "2i", 0.1833, 0.9459, 0.6674], ["H", "2i", 0.2064, 0.7277, 0.8726], ["H", "2i", 0.2534, 0.9153, 0.1941], ["H", "2i", 0.259, 0.2289, 0.639], ["H", "2i", 0.3073, 0.5453, 0.1602], ["H", "2i", 0.346, 0.1561, 0.9722], ["H", "2i", 0.333, 0.5256, 0.3719], ["H", "2i", 0.3941, 0.1083, 0.4647], ["H", "2i", 0.4269, 0.0893, 0.2297], ["H", "2i", 0.475, 0.3475, 0.0389], ["H", "2i", 0.444, 0.7472, 0.4192], ["H", "2i", 0.4772, 0.6589, 0.755], ["O", "2i", 0.1021, 0.3563, 0.4983], ["N", "2i", 0.0468, 0.6869, 0.2701], ["N", "2i", 0.1577, 0.6492, 0.8367], ["Cl", "2i", 0.2806, 0.8587, 0.9671]], "relaxed_in": "r²SCAN+rVV10", "starting_structure": "a measured one from the Crystallography Open Database"}, "ground_state": {"method": "r²SCAN+rVV10", "program": "our DFT code", "energy_above_hull_meV_per_atom": 184, "magnetic_order": "none"}, "notes_on_the_results": {"notes": ["What a shell has below the lowest energy that is counted, as in the 2s bands of N, O and F, is left out, so its count can be short. That limit may run through a band here, so the marks and centres of N 2p may depend on it.", "The remaining notes are on the crystal's structure and ground state.", "In our tests on crystals of molecules, so narrow a gap in r²SCAN+rVV10 was typically 25 to 40% narrower than HSE06's, which may itself be too narrow."]}, "run_times": {"this_property": ["Our DFT code, r²SCAN+rVV10 single point with density of states (78 atoms, 3×3×3 k-mesh, 294-point k-mesh for the density of states): 7.9 min on 16 vCPUs (Intel Xeon)."]}}